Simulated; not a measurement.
{"formula": "BaC2", "space_group": "C2/c", "property": "Seebeck coefficient against doping and temperature", "of": {"carriers": "electrons"}, "method": {"name": "Boltzmann equation at a constant relaxation time, on r²SCAN's bands with spin–orbit coupling", "program": "The DFT code and BoltzTraP2 26.3.1", "known_error": "In our only tests with gaps over 1 eV in r²SCAN, on three oxides and TiCoSb, whose gaps reach 2.2 eV, it fell short of all 14 measured coefficients, typically by a third."}, "notes": ["BoltzTraP2 interpolated the bands from 406 k-points that symmetry leaves distinct, and misses further points near the edges by about 1 meV.", "Each mass is that of one parabolic band with as many electrons and the same conductivity or Seebeck coefficient.", "The values without an axis are for grains of all orientations side by side. In so low a symmetry the axes are the conductivity's principal ones, which are found anew at each doping and temperature.", "While one sign of carrier conducts, the coefficient depends on how the relaxation time changes with energy, and not on its length. The second set of values has scattering in proportion to the density of states, which in doped crystals missed measurements by more, nearly always falling short, and sometimes had the wrong sign.", "Doping only moves the Fermi level in the static crystal's bands, which is crude at 10²¹ per cm³. Phonon drag and polarons are left out, and whether the crystal can be so doped or so heated isn't calculated.", "The remaining notes are on the crystal's structure and ground state.", "The gap in r²SCAN is typically 20 to 30% too narrow, by our tests."], "caution": "Some of these results are doubtful; see the notes after them.", "values": {"net_doping_per_cm3": [1e+18, 1e+19, 1e+20, 1e+21], "seebeck_coefficient_microvolt_per_K": {"300 K": [-435, -242, -85, null], "600 K": [-525, -329, -148, null], "900 K": [-579, -382, -194, null]}, "seebeck_coefficient_with_scattering_by_density_of_states_microvolt_per_K": {"300 K": [-386, -198, -59, null], "600 K": [-478, -282, -110, null], "900 K": [-530, -333, -149, null]}, "seebeck_coefficient_by_axis_microvolt_per_K": {"best conducting": {"300 K": [-435, -242, -85, null], "600 K": [-525, -329, -148, null], "900 K": [-579, -382, -194, null]}, "second": {"300 K": [-435, -242, -85, null], "600 K": [-526, -329, -148, null], "900 K": [-580, -382, -194, null]}, "third": {"300 K": [-434, -241, -84, null], "600 K": [-523, -327, -145, null], "900 K": [-576, -378, -190, null]}}, "conductivity_over_relaxation_time_1e18_per_ohm_m_s": {"300 K": [0.052, 0.52, 5.1, null], "600 K": [0.051, 0.51, 5.0, null], "900 K": [0.05, 0.5, 5.0, null]}, "conductivity_over_relaxation_time_by_axis_1e18_per_ohm_m_s": {"best conducting": {"300 K": [0.072, 0.72, 7.1, null], "600 K": [0.071, 0.71, 7.0, null], "900 K": [0.07, 0.7, 6.9, null]}, "second": {"300 K": [0.065, 0.65, 6.4, null], "600 K": [0.064, 0.64, 6.4, null], "900 K": [0.064, 0.63, 6.3, null]}, "third": {"300 K": [0.018, 0.18, 1.8, null], "600 K": [0.018, 0.18, 1.7, null], "900 K": [0.017, 0.17, 1.7, null]}}, "fermi_level_above_the_conduction_band_bottom_eV": {"300 K": [-0.06, 0.0, 0.12, null], "600 K": [-0.19, -0.06, 0.1, null], "900 K": [-0.33, -0.15, 0.07, null]}, "conductivity_mass_in_electron_masses": {"300 K": [0.54, 0.55, 0.55, null], "600 K": [0.55, 0.55, 0.56, null], "900 K": [0.56, 0.56, 0.57, null]}, "seebeck_mass_in_electron_masses": {"300 K": [0.63, 0.64, 0.64, null], "600 K": [0.64, 0.64, 0.64, null], "900 K": [0.65, 0.65, 0.65, null]}, "highest_power_factor_over_relaxation_time_1e10_W_per_m_K2_s": {"300 K": 4.0, "600 K": 11, "900 K": 22}, "doping_at_that_power_factor_per_cm3": {"300 K": 5e+19, "600 K": 1e+20, "900 K": 9e+20}, "seebeck_coefficient_at_that_power_factor_microvolt_per_K": {"300 K": -129, "600 K": -132, "900 K": -71}, "with_a_coefficient_of_at_least_100_microvolt_per_K": {"highest_power_factor_over_relaxation_time_1e10_W_per_m_K2_s": {"900 K": 21}, "doping_at_that_power_factor_per_cm3": {"900 K": 4e+20}, "seebeck_coefficient_at_that_power_factor_microvolt_per_K": {"900 K": -101}}, "gap_of_these_bands_eV": 2.33}, "structure": {"cell": {"a": 7.572, "b": 4.78, "c": 8.185, "beta": 108.81}, "sites": [["Ba", "4e", 0, 0.1864, 0.25], ["C", "8f", 0.2323, 0.3495, 0.9472]], "relaxed_in": "r²SCAN", "starting_structure": "a calculated one from the Materials Project"}, "ground_state": {"method": "r²SCAN", "program": "dft", "energy_above_hull_meV_per_atom": 44, "magnetic_order": "none"}, "notes_on_the_results": {"notes": ["The bands have a gap of 2.33 eV, against a gap of 2.33 eV without spin–orbit coupling.", "Within 0.3 eV of their bottom, the conduction bands have minima at the zone-boundary point k = (1, 0, 0) (one valley). Here k is in the reciprocal axes of the conventional cell. Valleys with a barrier of under 15 meV between them count as one.", "A null Seebeck coefficient at one doping is where the Fermi level would lie over 0.5 eV beyond the gap, which wasn't calculated.", "The highest power factor is sought among the dopings of 10¹⁷ to 10²¹ per cm³ that give the coefficient the carriers' own sign, and leave the Fermi level within 0.5 eV of the gap. At 900 K it is still rising at one of those limits. At 900 K its coefficient is under 100 μV/K in size, so the carriers' own conduction of heat would leave a poor thermoelectric."]}, "run_times": {"this_property": ["r²SCAN+SOC single point with band energies, 3 runs (6 atoms, 75 k-points): from 7 s (bands at 82 k-points) to 16 s (bands at 279 k-points) on 16 vCPUs (AMD EPYC), summing to 33 s.", "BoltzTraP2, band interpolation and Boltzmann transport (6 atoms, 7 bands, 406 irreducible k-points): 8 s on 4 vCPUs (AMD EPYC).", "BoltzTraP2, band interpolation and search for valleys (6 atoms, 7 bands, 406 irreducible k-points): 5 s on 4 vCPUs (AMD EPYC).", "Together these used 9.7 vCPU-minutes."]}}